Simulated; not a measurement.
{"formula": "CaBi2", "space_group": "Cmcm", "property": "sound speeds, the Debye temperature, and rough estimates of the thermal conductivity", "method": {"name": "Christoffel's equation for sound, starting from the crystal as relaxed in PBE", "program": "dft", "run_in": "PBE", "by_quantity": ["Debye temperature, longitudinal speed of sound, transverse speed of sound: PBE, from the elastic constants"], "in_general": "The elastic constants, from strained cells in the ground state's own method, give the speeds and the Debye temperature. Cahill's model gives the conductivity of a glass, and Slack's formula a rough one for the crystal, with no scattering calculated and the anharmonicity guessed from Poisson's ratio. In our test on 51 measured crystals, with r²SCAN's elastic constants, Slack's was typically off by a factor of 2.6, either way. The ground state's own program gives the stresses. Our own scripts fit the elastic constants to them, and apply the published formulas."}, "structure": {"cell": {"a": 4.811, "b": 17.138, "c": 4.585}, "sites": [["Ca", "4c", 0, 0.0989, 0.25], ["Bi", "4c", 0, 0.4344, 0.25], ["Bi", "4c", 0, 0.7425, 0.25]], "relaxed_in": "PBE", "starting_structure": "a measured one from the Crystallography Open Database"}, "values": {"longitudinal_sound_speed_of_a_polycrystal_in_km/s": 2.78, "shear_sound_speed_of_a_polycrystal_in_km/s": 1.49, "Debye_mean_of_the_sound_speeds_in_km/s": 1.65, "highest_sound_speed_in_any_direction_in_km/s": 3.12, "lowest_sound_speed_in_any_direction_in_km/s": 1.24, "acoustic_impedance_of_a_polycrystal_in_MRayl": 22.4, "Debye_temperature_from_the_elastic_constants_in_K": 155, "least_lattice_thermal_conductivity_at_300_K_by_Cahill's_model_in_W/(m_K)": 0.31, "lattice_thermal_conductivity_at_300_K_by_Slack's_formula_in_W/(m_K)": null}, "notes_on_the_results": {"notes": ["Sound, from the elastic constants by the DFT code's PBE: in a polycrystal 2.78 km/s lengthwise and 1.49 in shear, from a bulk modulus of 38.5 GPa, a shear modulus of 17.8 GPa and a density of 8.05 g/cm³. Its acoustic impedance is 22.4 MRayl.", "The three waves' speeds in km/s are 2.88, 1.81 and 1.33 along a; 2.61, 1.53 and 1.33 along b; 2.78, 1.81 and 1.53 along c. Over all directions they range from 1.24 to 3.12.", "Debye temperature: 155 K, from a mean speed of 1.65 km/s, which is over the single crystal's directions and weights the slowest waves most.", "Cahill's model gives 0.31 W/(m K) at 300 K for the conductivity that its lattice would have as a glass, which is roughly the least that it could have.", "In PBE it is a metal, whose electrons carry and scatter heat, so Slack's estimate is left out."]}, "run_times": {"this_calculation": ["PBE relaxation in a fixed cell for the elastic constants, 6 runs (6 atoms, 2,940 k-points): from 45 s (4 steps) to 78 s (7 steps) on 16 vCPUs (AMD EPYC), summing to 5.9 min."]}}